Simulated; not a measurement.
{"formula": "Hf4Rh2In5", "space_group": "P2/m", "property": "orbital make-up of the electronic states", "method": {"name": "r²SCAN, with Löwdin's projections of the states", "program": "our DFT code", "known_error": "In our tests on 61 crystals, our DFT code and VASP agreed within 0.05 eV on a centre and 1 point on a share nine times in ten, but another choice of orbitals often changes a share by 10 to 60% of itself, and typically moves a centre by 0.1 eV, or by 0.3 for an early metal's d and 0.7 for a metal's p."}, "notes": ["Our DFT code projects the states on free atoms' orbitals, made orthogonal by Löwdin's method, and our own script averages over energy, so counts and shares are approximate.", "A shell's centre is the mean energy of the middle 80% of its filled states, over all its element's atoms, and its marks are the means around their 10% and 90% points. Its count includes its share of the bonds, so a formally empty shell has one too.", "Energies are from the Fermi level, and states are counted down to −12 eV, or −17 for Hf 5d, In 5s and In 5p. A shell may have gaps between its marks, so its centre is a mean and needn't be a level. Weight in a distant band can pull a mark far out, and the centre too.", "Densities of states are of both spins, and are converged to about 5%, except beside narrow peaks and in dips. Those at the Fermi level are averaged over about 0.1 eV, so beside a steep edge they take in its tail.", "The rest of the states lies in shells that aren't named, such as most elements' outer s, or in no orbital, as between the atoms. Most metals' empty p shells aren't projected on, so their neighbours' counts and shares take in part of that weight.", "These states are calculated without spin–orbit coupling, which would split Hf 5d and In 5p."], "values": {"filled_shells": {"Hf 5d": {"electrons_per_atom": 3.0, "centre_eV": -2.54, "lower_mark_eV": -5.4, "upper_mark_eV": -0.5}, "Rh 4d": {"electrons_per_atom": 8.2, "centre_eV": -3.38, "lower_mark_eV": -4.7, "upper_mark_eV": -1.7}, "In 5s": {"electrons_per_atom": 1.1, "centre_eV": -5.99, "lower_mark_eV": -8.7, "upper_mark_eV": -2.3}, "In 5p": {"electrons_per_atom": 2.2, "centre_eV": -3.1, "lower_mark_eV": -7.1, "upper_mark_eV": -0.7}}, "states_at_the_fermi_level_per_eV_per_atom": 0.38, "mean_states_per_eV_per_atom_in_ranges_from_the_fermi_level": {"−1.5 to 0 eV": 0.56, "−0.3 to 0 eV": 0.41, "0 to 0.3 eV": 0.38, "0 to 1.5 eV": 0.52}, "shares_at_the_fermi_level_percent": {"Hf 5d": 52, "In 5p": 23, "Rh 4d": 16, "In 5s": 3, "the rest": 7}, "states_at_the_fermi_level_per_eV_per_atom_of_its_element": {"Hf 5d": 0.54, "Rh 4d": 0.33, "In 5s": 0.025, "In 5p": 0.19}}, "structure": {"cell": {"a": 7.582, "b": 3.253, "c": 9.283, "beta": 93.99}, "sites": [["Hf", "2m", 0.2922, 0, 0.566], ["Hf", "2m", 0.3085, 0, 0.1472], ["Rh", "2n", 0.4175, 0.5, 0.3616], ["In", "1b", 0, 0.5, 0], ["In", "2n", 0.0348, 0.5, 0.3313], ["In", "2n", 0.3459, 0.5, 0.8629]], "relaxed_in": "r²SCAN", "starting_structure": "a calculated one, made by putting other elements into a structure from the Materials Project or the Crystallography Open Database and relaxing it with the learned potential PET-OMat"}, "ground_state": {"method": "r²SCAN", "program": "our DFT code", "energy_above_hull_meV_per_atom": 20, "magnetic_order": "none"}, "notes_on_the_results": {"notes": ["Within 1.5 eV of the Fermi level the density of states, per eV and atom and averaged over about 0.1 eV, is highest (0.83) at the upper end of that range. Within 1.5 eV of the Fermi level it is lowest (0.35) at +0.30 eV."]}, "run_times": {"this_property": ["Our DFT code, r²SCAN single point with density of states (11 atoms, 220 k-points, 1,260-point k-mesh for the density of states): 65 s on 16 vCPUs (AMD EPYC)."]}}